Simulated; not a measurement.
{"formula": "Ta3FeRu2", "space_group": "Cmmm", "property": "magnetic ground state among collinear orders", "method": {"name": "r²SCAN", "program": "dft", "known_error": "On metals of V to Ni other than oxides and halides in our tests, it told rightly whether a magnet has a net moment or is an antiferromagnet in 82 of 96, made strong magnets' net moments 14% too large on average, and gave moments to 13 of 22 that have no magnetic order. Its competing phases and elements may have used any of our builds. Put on one zero, their energies agreed within 0.13 meV per atom in nine of ten, but about one magnetic run in fifty ended in another state."}, "notes": ["The moments are spins alone, and a site's is that within a sphere whose radius is about 0.4 of its atom's shortest bond.", "A label such as Ta1 counts that element's sites, in the structure's order.", "The values with spin–orbit coupling rest on a further run, with no atom moved and the spins started along c. All the others leave it out.", "r²SCAN puts the magnetic metals Cr, Fe and Co too low in energy beside many of their compounds, so one that has been made can seem unstable, most of all where that element is among its competing phases.", "Plain r²SCAN's moments in the antiferromagnetic metals that we tested were about right where the measured ones are large, but 1 to 2 μB too high where those are about 2 μB or less. Plain r²SCAN also gives moments, small or large, to many metals that have no magnetic order."], "caution": "Some of these results are doubtful; see the notes after them.", "values": {"magnetic_order": "antiferromagnetic", "kind_of_order_is_decided_in_this_method": false, "net_moment_μB_per_formula_unit": 0.0, "site_moments_μB": {"Ta1": [0.05, -0.05], "Fe": [2.2, -2.2]}, "with_spin_orbit": {"sizes_of_spin_moments_μB": {"Fe": 2.19}}, "without_it_on_the_same_k_points": {"sizes_of_spin_moments_μB": {"Fe": 2.2}}, "list_of_orders": [{"order": "parallel spins", "energy_meV_per_magnetic_atom": 0}, {"order": "the ground state's order (spins opposed in half of the Fe–Fe pairs at 3.15 Å, none at 4.35 Å and all at 6.33 Å)", "energy_meV_per_magnetic_atom": 0.1}, {"order": "spins opposed in none of the Fe–Fe pairs at 3.15 Å, all at 4.35 Å and all at 6.33 Å", "energy_meV_per_magnetic_atom": 0.3}, {"order": "spins opposed in none of the Fe–Fe pairs at 3.15 Å, none at 4.35 Å and all at 6.33 Å", "energy_meV_per_magnetic_atom": 0.6}, {"order": "spins opposed in all of the Fe–Fe pairs at 3.15 Å, none at 4.35 Å and all at 6.33 Å", "energy_meV_per_magnetic_atom": 12.5}]}, "structure": {"cell": {"a": 4.396, "b": 13.212, "c": 6.344}, "sites": [["Ta", "4k", 0, 0, 0.2459], ["Ta", "8n", 0, 0.33, 0.24], ["Fe", "4i", 0, 0.1638, 0], ["Ru", "2b", 0.5, 0, 0], ["Ru", "2c", 0.5, 0, 0.5], ["Ru", "4j", 0, 0.1659, 0.5]], "relaxed_in": "r²SCAN", "starting_structure": "a calculated one from the Alexandria database"}, "ground_state": {"method": "r²SCAN", "program": "dft", "energy_above_hull_meV_per_atom": 23}, "notes_on_the_results": {"notes": ["By their coarse meshes of k-points, the list's energies can be several meV off.", "The magnetic order is undecided, since the lowest states are too close to rank with confidence. One of them has a net moment of 2.0 μB per formula unit, and the values are for another. Spins are opposed in half of the Fe–Fe pairs at 3.16 Å and in none at 4.33 Å. The spins form (111) layers 1.1 to 2.3 Å apart, two up and two down.", "This is the lowest state found from 19 collinear starts. The list's distances and energies, per Fe, are from rougher runs with fewer k-points, on the structure relaxed from parallel spins. With the two compared states relaxed and with the full k-points, this state lies 1.6 meV per Fe below parallel spins. The list leaves out further states, from +5.7 up."]}}